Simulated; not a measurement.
{"formula": "MgMoN2", "space_group": "P6_3/mmc", "property": "Seebeck coefficient against doping and temperature", "of": {"carriers": "electrons"}, "method": {"name": "Boltzmann equation at a constant relaxation time, on r²SCAN's bands with spin–orbit coupling", "program": "The DFT code and BoltzTraP2 26.3.1", "known_error": "In our tests on 18 doped crystals with gaps under 1 eV in r²SCAN, it missed 76 measured coefficients by 24 μV/K in the median, and nine in ten by under 100. Our checks add no k-points between the lines that a note describes, so a value can occasionally be off by several times what they show, above all where many bands cross near an edge, as in a supercell."}, "notes": ["Each mass is that of one parabolic band with as many electrons and the same conductivity or Seebeck coefficient. Those are of the electrons alone, and count the undoped crystal's own among them.", "While one sign of carrier conducts, the coefficient depends on how the relaxation time changes with energy, and not on its length. The second set of values has scattering in proportion to the density of states, which in doped crystals missed measurements by more, nearly always falling short, and sometimes had the wrong sign.", "The highest power factor is sought among the dopings of 10¹⁷ to 10²¹ per cm³ that give the coefficient the carriers' own sign, and leave the Fermi level within 0.5 eV of the gap.", "Doping only moves the Fermi level in the static crystal's bands, which is crude at 10²¹ per cm³. Phonon drag and polarons are left out, and whether the crystal can be so doped or so heated isn't calculated."], "caution": "Some of these results are doubtful; see the notes after them.", "values": {"net_doping_per_cm3": [1e+18, 1e+19, 1e+20, 1e+21], "seebeck_coefficient_microvolt_per_K": {"300 K": [-612, -414, -216, -47], "600 K": [-672, -476, -278, -95], "900 K": [-306, -509, -322, -138]}, "seebeck_coefficient_with_scattering_by_density_of_states_microvolt_per_K": {"300 K": [-607, -409, -211, -38], "600 K": [-643, -462, -263, -67], "900 K": [299, -416, -291, -91]}, "seebeck_coefficient_by_axis_microvolt_per_K": {"a": {"300 K": [-612, -414, -216, -47], "600 K": [-672, -475, -277, -92], "900 K": [-343, -507, -318, -132]}, "c": {"300 K": [-650, -455, -295, null], "600 K": [-956, -976, -772, -463], "900 K": [396, -700, -657, -400]}}, "conductivity_over_relaxation_time_1e18_per_ohm_m_s": {"300 K": [0.044, 0.44, 4.4, 39], "600 K": [0.041, 0.41, 4.1, 37], "900 K": [0.074, 0.39, 3.8, 35]}, "conductivity_over_relaxation_time_by_axis_1e18_per_ohm_m_s": {"a": {"300 K": [0.066, 0.66, 6.5, 58], "600 K": [0.062, 0.62, 6.1, 55], "900 K": [0.11, 0.58, 5.6, 51]}, "c": {"300 K": [6e-06, 5.9e-05, 0.00054, null], "600 K": [0.00019, 0.0017, 0.02, 0.76], "900 K": [0.011, 0.013, 0.13, 2.6]}}, "undoped_seebeck_coefficient_microvolt_per_K": {"600 K": 77, "900 K": 48}, "undoped_seebeck_coefficient_with_scattering_by_density_of_states_microvolt_per_K": {"600 K": 639, "900 K": 432}, "undoped_seebeck_coefficient_by_axis_microvolt_per_K": {"a": {"600 K": 12, "900 K": 2}, "c": {"600 K": 795, "900 K": 510}}, "undoped_conductivity_over_relaxation_time_1e18_per_ohm_m_s": {"600 K": 0.0028, "900 K": 0.069}, "undoped_conductivity_over_relaxation_time_by_axis_1e18_per_ohm_m_s": {"a": {"600 K": 0.0038, "900 K": 0.094}, "c": {"600 K": 0.00069, "900 K": 0.019}}, "undoped_carriers_of_each_sign_per_cm3": {"600 K": 2.7e+16, "900 K": 7.2e+17}, "fermi_level_above_the_conduction_band_bottom_eV": {"300 K": [-0.13, -0.07, 0.0, 0.14], "600 K": [-0.3, -0.18, -0.06, 0.13], "900 K": [-0.47, -0.31, -0.13, 0.11]}, "conductivity_mass_in_electron_masses": {"300 K": [0.64, 0.64, 0.65, 0.73], "600 K": [0.68, 0.68, 0.69, 0.76], "900 K": [0.73, 0.74, 0.74, 0.81]}, "seebeck_mass_in_electron_masses": {"300 K": [2.5, 2.5, 2.4, 1.6], "600 K": [2.0, 2.0, 2.0, 1.7], "900 K": [1.9, 1.9, 1.9, 1.8]}, "highest_power_factor_over_relaxation_time_1e10_W_per_m_K2_s": {"300 K": 22, "600 K": 42, "900 K": 67}, "doping_at_that_power_factor_per_cm3": {"300 K": 2e+20, "600 K": 4e+20, "900 K": 8e+20}, "seebeck_coefficient_at_that_power_factor_microvolt_per_K": {"300 K": -171, "600 K": -168, "900 K": -157}, "gap_of_these_bands_eV": 0.84}, "structure": {"cell": {"a": 2.909, "c": 10.527}, "sites": [["Mg", "2a", 0, 0, 0], ["Mo", "2c", "1/3", "2/3", 0.25], ["N", "4f", "1/3", "2/3", 0.6275]], "relaxed_in": "r²SCAN", "starting_structure": "a measured one from the Crystallography Open Database"}, "ground_state": {"method": "r²SCAN", "program": "dft", "energy_above_hull_meV_per_atom": 0, "magnetic_order": "none"}, "notes_on_the_results": {"notes": ["The undoped crystal's own electrons and holes change the coefficient by 10 μV/K or more up to 10¹⁹ per cm³ at 900 K, and the second set's often at heavier doping and lower temperature too. Those values hang on the gap, and on giving electrons and holes the same relaxation time. r²SCAN usually makes a gap too narrow. HSE06 gives these bands a gap of 1.24 eV.", "The bands have a gap of 0.84 eV, against a gap of 0.84 eV without spin–orbit coupling.", "Within 0.3 eV of their bottom, the conduction bands have minima at K (2 valleys), at H (2 valleys) and at a point near k = (0.15, 0.15, 0) (6 valleys, 0.28 eV higher). Here k is in the reciprocal axes of the conventional cell. Valleys with a barrier of under 15 meV between them count as one. Where two bands cross, the interpolation can make the crossing look like a valley.", "The sums count the calculated bands' states within 1.2 eV of the band edges, with BoltzTraP2's limit on the Fermi function's argument (fd._FD_XMAX) set to 60. For the second set, our script finds the mean squared velocity at each energy in bins of 0.005 meV, on up to eight randomly shifted k-meshes.", "BoltzTraP2 interpolated the bands from 282 k-points that symmetry leaves distinct, and misses further points near the edges by about 1 meV. The crystal's lattice planes lie up to 10.5 Å apart, so each k-point near a band edge was put on a line of 16 across the zone, at right angles to those planes. As a check, the sums were repeated with lines of half as many, and with a Fourier series that is smoother from one line to the next, each time with other random shifts. That changes the given tables of Seebeck coefficients and conductivities by 4% or less, with a coefficient's size taken as at least 86 μV/K and at most 500. Any that it changes by over 5%, or doesn't give, is null, as is an axis's coefficient wherever its conductivity is. So is any mass or power factor that rests on one, or itself changes by over 10%, or whose best doping isn't settled.", "The undoped values hang on the gap, and the coefficient above all on the assumption that electrons and holes have the same relaxation time. At 600 K they hold only for a perfect crystal, since a real one's defects can outnumber so few carriers. At 300 K so few carriers cross the gap that they aren't given.", "The values without an axis are for grains of all orientations side by side. It can conduct under 5% as well along c as it does at best, so the coefficient there is of little use, and a few carriers of the other sign can set it.", "The remaining notes are on the crystal's structure and ground state.", "At its size, the gap in r²SCAN is typically 20 to 40% too narrow, by our tests, and can be under half the real one."]}, "run_times": {"this_property": ["r²SCAN+SOC single point with band energies, 3 runs (8 atoms, 300 k-points): from 9 s (bands at 40 k-points) to 19 s (bands at 83 k-points) on 16 vCPUs, summing to 42 s.", "r²SCAN+SOC single point with band energies (8 atoms, 300 k-points, bands at 142 k-points): 2.4 min on 4 vCPUs (Intel Xeon).", "BoltzTraP2, band interpolation and Boltzmann transport, 3 runs (8 atoms, 6 bands): from 18 s (186 irreducible k-points) to 20 s (282 irreducible k-points) on 4 vCPUs (AMD EPYC), summing to 56 s.", "BoltzTraP2, band interpolation and search for valleys (8 atoms, 6 bands, 146 irreducible k-points): 6 s on 4 vCPUs (Intel Xeon).", "Together these used 25 vCPU-minutes."]}}